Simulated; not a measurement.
{"formula": "C8H8AgF3N4O3S", "space_group": "P-1", "property": "orbital make-up of the electronic states", "method": {"name": "r²SCAN+rVV10, with Löwdin's projections of the states", "program": "our DFT code", "known_error": "In our tests on 61 crystals, our DFT code and VASP agreed within 0.05 eV on a centre and 1 point on a share nine times in ten, but another choice of orbitals often changes a share by 10 to 60% of itself, and typically moves a centre by 0.1 eV, or by 0.3 for an early metal's d and 0.7 for a metal's p."}, "notes": ["Our DFT code projects the states on free atoms' orbitals, made orthogonal by Löwdin's method, and our own script averages over energy, so counts and shares are approximate.", "A shell's centre is the mean energy of the middle 80% of its filled states, over all its element's atoms, and its marks are the means around their 10% and 90% points. Its count includes its share of the bonds, so a formally empty shell has one too.", "Energies are from the valence-band top, and states are counted down to −12 eV. A shell may have gaps between its marks, so its centre is a mean and needn't be a level. Weight in a distant band can pull a mark far out, and the centre too.", "The shares of the highest filled and the lowest empty state are means over any states that are degenerate with them. Those within 0.3 eV can differ, since a flatter band nearby can outweigh that state.", "The rest of the states lies in shells that aren't named, such as most elements' outer s, or in no orbital, as between the atoms. Most metals' empty p shells aren't projected on, so their neighbours' counts and shares take in part of that weight.", "The remaining notes are on the crystal's structure and ground state.", "r²SCAN+rVV10 puts Cu's and Ag's filled d levels too high, so such a compound's gap is typically 0.6 to 1.1 eV too narrow, and can close."], "caution": "Some of these results are doubtful; see the notes after them.", "structure": {"cell": {"a": 8.232, "b": 8.414, "c": 9.093, "alpha": 95.04, "beta": 94.44, "gamma": 113.76}, "sites": [["Ag", "2i", 0.1924, 0.1024, 0.0358], ["C", "2i", 0.0119, 0.8984, 0.2764], ["C", "2i", 0.0871, 0.7393, 0.6348], ["C", "2i", 0.1181, 0.8503, 0.5139], ["C", "2i", 0.2406, 0.318, 0.7574], ["C", "2i", 0.233, 0.5797, 0.1479], ["C", "2i", 0.2708, 0.997, 0.5058], ["C", "2i", 0.2913, 0.0887, 0.3814], ["C", "2i", 0.4572, 0.248, 0.377], ["O", "2i", 0.2426, 0.8193, 0.9837], ["O", "2i", 0.4719, 0.9009, 0.1982], ["O", "2i", 0.4795, 0.7123, 0.9795], ["N", "2i", 0.0113, 0.1938, 0.6036], ["N", "2i", 0.1353, 0.1791, 0.8213], ["N", "2i", 0.1623, 0.0378, 0.266], ["N", "2i", 0.1728, 0.334, 0.6256], ["H", "2i", 0.0472, 0.2954, 0.3342], ["H", "2i", 0.0969, 0.6165, 0.5971], ["H", "2i", 0.1862, 0.8055, 0.7314], ["H", "2i", 0.3695, 0.4111, 0.8112], ["H", "2i", 0.3767, 0.0418, 0.5978], ["H", "2i", 0.4299, 0.3636, 0.4029], ["H", "2i", 0.4367, 0.7445, 0.5396], ["H", "2i", 0.5013, 0.2508, 0.2668], ["S", "2i", 0.3731, 0.7768, 0.0684], ["F", "2i", 0.1199, 0.6129, 0.2311], ["F", "2i", 0.1375, 0.4476, 0.0422], ["F", "2i", 0.3344, 0.5263, 0.2369]], "relaxed_in": "r²SCAN+rVV10", "starting_structure": "a measured one from the Crystallography Open Database"}, "values": {"filled_shells": {"Ag 4d": {"electrons_per_atom": 9.8, "centre_eV": -1.86, "lower_mark_eV": -3.7, "upper_mark_eV": -0.6}, "C 2p": {"electrons_per_atom": 2.4, "centre_eV": -5.81, "lower_mark_eV": -10.0, "upper_mark_eV": -2.3}, "O 2p": {"electrons_per_atom": 4.8, "centre_eV": -3.67, "lower_mark_eV": -7.2, "upper_mark_eV": -1.5}, "N 2p": {"electrons_per_atom": 3.3, "centre_eV": -5.25, "lower_mark_eV": -10.4, "upper_mark_eV": -1.6}, "H 1s": {"electrons_per_atom": 0.6, "centre_eV": -5.63, "lower_mark_eV": -9.6, "upper_mark_eV": -3.9}, "S 3p": {"electrons_per_atom": 1.4, "centre_eV": -6.91, "lower_mark_eV": -10.7, "upper_mark_eV": -5.0}, "F 2p": {"electrons_per_atom": 5.1, "centre_eV": -6.78, "lower_mark_eV": -10.3, "upper_mark_eV": -4.9}}, "shares_within_0.3_eV_of_the_valence_band_top_percent": {"Ag 4d": 63, "N 2p": 17, "O 2p": 5, "C 2p": 3, "the rest": 11}, "shares_within_0.3_eV_of_the_conduction_band_bottom_percent": {"C 2p": 63, "N 2p": 25, "H 1s": 7, "Ag 4d": 1, "the rest": 4}, "shares_of_the_highest_filled_state_percent": {"Ag 4d": 62, "N 2p": 17, "O 2p": 6, "C 2p": 3, "the rest": 11}, "shares_of_the_lowest_empty_state_percent": {"C 2p": 64, "N 2p": 24, "H 1s": 8, "Ag 4d": 1, "the rest": 4}}, "ground_state": {"method": "r²SCAN+rVV10", "program": "our DFT code", "energy_above_hull_meV_per_atom": 277, "magnetic_order": "none"}, "notes_on_the_results": {"notes": ["What a shell has below the lowest energy that is counted, as in the 2s bands of N, O and F, is left out, so its count can be short. That limit may run through a band here, so the marks and centres of N 2p, S 3p and F 2p may depend on it.", "The remaining notes are on the crystal's structure and ground state.", "Its volume ends 5% smaller than in the measured structure from which it began. The calculation leaves out thermal and zero-point expansion."]}, "run_times": {"this_property": ["Our DFT code, r²SCAN+rVV10 single point with density of states (56 atoms, 48 k-points, 448-point k-mesh for the density of states): 3.5 min on 16 vCPUs (AMD EPYC)."]}}